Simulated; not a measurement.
{"fragment": "acac", "formula": "C5H7O2", "abbreviations": {"acac": "acetylacetonate, C5H7O2"}, "face": "IrAl(110)", "about": "Part of a network of reactions for the thermal atomic layer deposition of IrAl on itself. The slab was cut from the crystal at rev-vdW-DF2's lattice (a = 3.006 Å), and is 6.5 Å thick, with its lowest 50% of atoms held and Al and Ir outermost. In rev-vdW-DF2 it had the lowest surface energy, by only 1 to 3%, of 8 endings of 5 low-index faces that aren't polar, each in its smallest cell, at chemical potentials midway between those of the film's equilibria with its two neighbouring solids. In rev-vdW-DF2's tests of this slab with Cl, CO and an adatom, a finer k-mesh than the energies' moved an energy of adsorption by up to 0.04 eV (2.2%), a wider cell (where the site was the same) by 0.02 eV (1.0%), and more held layers by 0.08 eV (4.1%), where the percentages are of those energies' mean size.", "method": "Plane-wave PAW DFT. rev-vdW-DF2 made the structures and vibrations, from starts that learned potentials proposed, and r²SCAN+rVV10, optB88-vdW and RPBE are single points on those structures. optB88-vdW is close kin to rev-vdW-DF2, so their agreement shows little, and RPBE has no dispersion, so it binds large fragments too weakly. A star marks what is adsorbed. Each fragment is alone in its cell on a clean face, where a film that grows is crowded and rough. Energies are electronic, with no zero-point energy unless they say so. The slab is Al32Ir32, with its lowest 32 atoms held, in a cell of 1.02 nm² by 25 Å, with a dipole correction. Its k-mesh is 2×2 shifted for structures and 3×3 for energies, which are extrapolated from a Gaussian smearing of 0.2 eV. Each energy had a search for lower electronic states. rev-vdW-DF2's also tested for a magnet, and the other methods have spin only where it found one. Free molecules and solids were relaxed in rev-vdW-DF2 too, in cells and meshes of their own, and each method has one cutoff for them and the slab. Atoms count as bonded within 1.22 times the sum of their covalent radii plus 0.1 Å, and hollows of different stacking aren't told apart. Wavenumbers are with the slab held still, so by the reduced mass the stretch of a bond to one of its atoms is too low, by up to about half where that atom is much the lighter.", "search": "The learned potential PET-MAD relaxed 112 starts, which were made by docking it at random sites. It then tried 96 changes to the lowest. Another learned potential relaxed 144 more starts. DFT relaxed 5 of the proposed structures.", "known_errors": ["Against 9 binding energies of H, O and small molecules on Ru, Rh and Ir, derived from measurements, the mean absolute error was 0.33 eV (29% of the mean size) in rev-vdW-DF2, 0.49 (43%) in r²SCAN+rVV10, 0.33 (29%) in optB88-vdW and 0.29 (25%) in RPBE. In rev-vdW-DF2, all of them were too strong. RPBE's error is mostly that of NH₃ and two alkanes, which it binds too weakly or not at all. In rev-vdW-DF2, 7 differences between them of over 0.2 eV (0.61 on average) were 25% off, and 100% had the right sign. So rev-vdW-DF2 missed our pass mark (0.2 eV and 25%, with differences under 50% off and 85% right in sign). Trends between faces are barely tested. No measured case had a halogen, a precursor or a large ligand, or was on Mo or a compound.", "A random 75 early fragments were searched again, about three times as hard and from another seed. In rev-vdW-DF2 that found a state over 0.1 eV lower (3% of a mean formation energy) in 6 of them, by at most 0.8 eV. The larger ones among them had had about 50 to 65 starts on PET-MAD, where later ones have 112."], "formation_energy_eV": {"reaction": "5 CH4(g) + 2 H2O(g) → acac* + 8.5 H2(g)", "rev-vdW-DF2": 3.87, "r²SCAN+rVV10": 4.37, "optB88-vdW": 3.75, "RPBE": 6.31, "range": "2.56 eV, 56% of their mean size (0.62 eV without RPBE)", "signs": "agree"}, "in_rev-vdW-DF2": {"bonded": "C to 1 Ir (×2); O to 1 Al and 1 Ir; O to 1 Al", "bonds_to_the_slab_Å": {"C5–Ir(s)": [2.16], "O6–Al(s)": [1.94], "O6–Ir(s)": [2.24], "C7–Ir(s)": [2.24], "O14–Al(s)": [1.86]}, "own_bonds_Å": {"C1–C5": 1.51, "C5–O6": 1.39, "C5–C7": 1.5, "C7–C9": 1.43, "C9–C10": 1.5, "C9–O14": 1.31}, "bader_charge_e": -1.3, "bader_charges_e": {"C1": 0.03, "C5": 0.43, "O6": -1.22, "C7": -0.1, "C9": 0.66, "C10": 0.01, "O14": -1.3}, "work_function_eV": {"clean": 5.22, "with_it": 4.31}, "d_band_centre_of_the_bonded_atoms_when_clean_eV": -1.69, "largest_move_of_a_slab_atom_Å": 0.33, "poses_and_their_eV_above_it_on_the_structures_mesh": [["C to 1 Ir (×2); O to 1 Al and 1 Ir; O to 1 Al", 0.0], ["C to 1 Ir (×3); O to 2 Al; O to 1 Al", 0.05], ["O to 1 Al (×2); C to 1 Ir (×2)", 0.19], ["O to 1 Ir; C to 1 Ir (×2); O to 1 Al", 0.38], ["C to 1 Ir (×2); O to 1 Al and 1 Ir; C to 1 Al and 1 Ir; O to 1 Al", 0.59]], "structure_Å": "C1 0.00 0.00 2.99; H2 0.29 -0.55 3.90; H3 0.77 0.75 2.76; H4 -0.95 0.51 3.18; C5 -0.14 -0.98 1.85; O6 1.07 -1.42 1.35; C7 -1.13 -2.10 1.97; H8 -0.73 -2.97 2.51; C9 -2.48 -1.76 2.28; C10 -3.35 -2.65 3.11; H11 -3.32 -2.27 4.14; H12 -4.40 -2.60 2.78; H13 -3.01 -3.69 3.10; O14 -2.93 -0.55 2.03; Ir(s) -0.07 -0.25 -0.18; Al(s) 1.03 -2.82 0.00; Ir(s) -1.64 -2.69 -0.13; Al(s) -2.63 -0.09 0.25"}, "run_times": ["a search for a fragment's poses with the learned potential PET-MAD (78 atoms): 433 s on 16 vCPUs (Intel Xeon).", "relaxations with a learned potential, and not DFT (78 atoms): 26 s on one shared H100.", "rev-vdW-DF2 relaxation of a slab, 6 runs (64 to 78 atoms): 18 to 239 s each on 16 vCPUs (AMD EPYC, Intel Xeon).", "rev-vdW-DF2 single point on a slab, with a search for lower electronic states, 4 runs (64 to 78 atoms): 13 to 848 s each on 16 vCPUs (AMD EPYC, Intel Xeon).", "r²SCAN+rVV10 single point on a slab, with a search for lower electronic states, 2 runs (64 to 78 atoms): 79 to 214 s each on 16 vCPUs (AMD EPYC).", "optB88-vdW single point on a slab, with a search for lower electronic states, 2 runs (64 to 78 atoms): 30 to 118 s each on 16 vCPUs (AMD EPYC, Intel Xeon).", "RPBE single point on a slab, with a search for lower electronic states, 2 runs (64 to 78 atoms): 19 to 80 s each on 16 vCPUs (AMD EPYC, Intel Xeon).", "rev-vdW-DF2 force constants of an adsorbate by finite differences in the DFT code, 3 runs (78 atoms): 382 to 989 s each on 16 vCPUs (AMD EPYC, Intel Xeon)."]}